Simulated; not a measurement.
{"series": "A free film of α-PbO₂-type (Pbcn) TiO2 with (001) faces, at its crystal's own lattice, bare", "what_changes": "the thickness", "about": "These values are gathered from the members' own records, and the series may have further members that aren't given here. A pair of members is compared in the methods that have both. The methods disagree on it if two put it in opposite orders, each by more than any stated margin, and it's otherwise too close to tell if one is within that margin. Signs are counted likewise. A percentage is null where the mean size is within the margin. Agreement between methods doesn't show that they're right.", "quantities": [{"quantity": "the mean surface energy of its two faces, in J/m²", "methods_and_checks": ["Single points, in VASP unless another code is named, on r²SCAN+rVV10 structures that the learned potential PET-MAD searched, at 0 K with static nuclei. One-shot HSE06 is HSE06's energy and levels on r²SCAN+rVV10's orbitals, without self-consistency. r²SCAN+rVV10's bare surface energies, as means over Wulff shapes, against 17 measured on oxides, nearly all by calorimetry on powders: 28% off on average (our mark is 25%), and 7 are too large in size; the changes between them are 79% off (mark 50%), and 37 of 49 go the right way. This missed our marks. The measurements disagree too: monoclinic ZrO2 has 3.45 J/m² by its heat of solution (Radha et al., 2009), and 1.93 by that of adsorbing water (Drazin and Castro, 2015). r²SCAN+rVV10's shifts of the outer atoms, against 18 from diffraction on TiO2, Al2O3, MgO and ZnO: 64% off on average (our mark is 40%), and 12 are too large in size; 16 of 18 have the right sign. This missed our marks. A search with twice the effort, from another seed, found a lower form, by over 0.02 J/m², in 0 of 40 bare films that keep their phase. The largest gain was 0.00 J/m², or 0% of their mean surface energy. The records give the forms so found, but a film with no such start may have missed as much."], "members": [{"member": "2 layers", "note": "It has left its phase, as it was cut."}, {"member": "3 layers", "r²SCAN+rVV10": 1.666, "r²SCAN": 1.44, "PBEsol": 1.327, "LDA": 1.565, "one-shot HSE06": 1.312, "HSE06": 1.315}, {"member": "4 layers", "r²SCAN+rVV10": 1.511, "r²SCAN": 1.276, "PBEsol": 1.165, "LDA": 1.411, "one-shot HSE06": 1.124, "HSE06": 1.132}, {"member": "5 layers", "r²SCAN+rVV10": 1.577, "r²SCAN": 1.342, "PBEsol": 1.231, "LDA": 1.472, "one-shot HSE06": 1.201, "HSE06": 1.207}, {"member": "6 layers", "r²SCAN+rVV10": 1.544, "r²SCAN": 1.306, "PBEsol": 1.196, "LDA": 1.443, "one-shot HSE06": 1.159, "HSE06": 1.166}, {"member": "7 layers", "r²SCAN+rVV10": 1.56, "r²SCAN": 1.324, "PBEsol": 1.211, "LDA": 1.45, "one-shot HSE06": 1.178}, {"member": "10 layers", "r²SCAN+rVV10": 1.553, "r²SCAN": 1.315, "PBEsol": 1.203, "LDA": 1.446, "one-shot HSE06": 1.168}], "agreement": {"margin": 0.02, "all methods": {"on_each_member's_sign": {"agree": 6, "disagree": 0}, "on_each_pair's_order": {"agree": 11, "disagree": 0, "too_close_to_tell": 4}}, "r²SCAN against r²SCAN+rVV10": {"on_each_member's_sign": {"agree": 6, "disagree": 0}, "on_each_pair's_order": {"agree": 11, "disagree": 0, "too_close_to_tell": 4}, "mean_difference": -0.235, "mean_absolute_difference_as_percent_of_the_mean_size": 15.0, "mean_absolute_difference_in_changes_between_members_as_percent_of_their_mean_size": 7.9}, "PBEsol against r²SCAN+rVV10": {"on_each_member's_sign": {"agree": 6, "disagree": 0}, "on_each_pair's_order": {"agree": 11, "disagree": 0, "too_close_to_tell": 4}, "mean_difference": -0.346, "mean_absolute_difference_as_percent_of_the_mean_size": 22.1, "mean_absolute_difference_in_changes_between_members_as_percent_of_their_mean_size": 7.5}, "LDA against r²SCAN+rVV10": {"on_each_member's_sign": {"agree": 6, "disagree": 0}, "on_each_pair's_order": {"agree": 11, "disagree": 0, "too_close_to_tell": 4}, "mean_difference": -0.104, "mean_absolute_difference_as_percent_of_the_mean_size": 6.6, "mean_absolute_difference_in_changes_between_members_as_percent_of_their_mean_size": 8.2}, "one-shot HSE06 against r²SCAN+rVV10": {"on_each_member's_sign": {"agree": 6, "disagree": 0}, "on_each_pair's_order": {"agree": 11, "disagree": 0, "too_close_to_tell": 4}, "mean_difference": -0.378, "mean_absolute_difference_as_percent_of_the_mean_size": 24.1, "mean_absolute_difference_in_changes_between_members_as_percent_of_their_mean_size": 22.1}, "HSE06 against r²SCAN+rVV10": {"on_each_member's_sign": {"agree": 4, "disagree": 0}, "on_each_pair's_order": {"agree": 6, "disagree": 0}, "mean_difference": -0.369, "mean_absolute_difference_as_percent_of_the_mean_size": 23.5, "mean_absolute_difference_in_changes_between_members_as_percent_of_their_mean_size": 18.5}}}, {"quantity": "the film's energy over the compound's usual crystal, in meV per cation", "methods_and_checks": ["Single points, in VASP unless another code is named, on r²SCAN+rVV10 structures that the learned potential PET-MAD searched, at 0 K with static nuclei. One-shot HSE06 is HSE06's energy and levels on r²SCAN+rVV10's orbitals, without self-consistency. r²SCAN+rVV10's bare surface energies, as means over Wulff shapes, against 17 measured on oxides, nearly all by calorimetry on powders: 28% off on average (our mark is 25%), and 7 are too large in size; the changes between them are 79% off (mark 50%), and 37 of 49 go the right way. This missed our marks. The measurements disagree too: monoclinic ZrO2 has 3.45 J/m² by its heat of solution (Radha et al., 2009), and 1.93 by that of adsorbing water (Drazin and Castro, 2015). r²SCAN+rVV10's shifts of the outer atoms, against 18 from diffraction on TiO2, Al2O3, MgO and ZnO: 64% off on average (our mark is 40%), and 12 are too large in size; 16 of 18 have the right sign. This missed our marks. A search with twice the effort, from another seed, found a lower form, by over 0.02 J/m², in 0 of 40 bare films that keep their phase. The largest gain was 0.00 J/m², or 0% of their mean surface energy. The records give the forms so found, but a film with no such start may have missed as much."], "members": [{"member": "2 layers", "note": "It has left its phase, as it was cut.", "r²SCAN+rVV10": 881.9, "r²SCAN": 720.6, "PBEsol": 609.4, "LDA": 791.4, "one-shot HSE06": 597.8, "HSE06": 606.3}, {"member": "3 layers", "r²SCAN+rVV10": 837.4, "r²SCAN": 727.5, "PBEsol": 665.4, "LDA": 783.4, "one-shot HSE06": 671.6, "HSE06": 675.3}, {"member": "4 layers", "r²SCAN+rVV10": 561.1, "r²SCAN": 476.8, "PBEsol": 430.2, "LDA": 520.7, "one-shot HSE06": 428.6, "HSE06": 433.6}, {"member": "5 layers", "r²SCAN+rVV10": 464.2, "r²SCAN": 398.2, "PBEsol": 360.0, "LDA": 429.9, "one-shot HSE06": 365.1, "HSE06": 368.9}, {"member": "6 layers", "r²SCAN+rVV10": 373.7, "r²SCAN": 319.1, "PBEsol": 287.1, "LDA": 345.9, "one-shot HSE06": 291.9, "HSE06": 295.6}, {"member": "7 layers", "r²SCAN+rVV10": 320.1, "r²SCAN": 274.7, "PBEsol": 246.2, "LDA": 294.1, "one-shot HSE06": 253.2}, {"member": "10 layers", "r²SCAN+rVV10": 215.0, "r²SCAN": 185.1, "PBEsol": 164.2, "LDA": 196.7, "one-shot HSE06": 173.0}], "agreement": {"margin": 3.0, "all methods": {"on_each_member's_sign": {"agree": 7, "disagree": 0}, "on_each_pair's_order": {"agree": 20, "disagree": 1}}, "r²SCAN against r²SCAN+rVV10": {"on_each_member's_sign": {"agree": 7, "disagree": 0}, "on_each_pair's_order": {"agree": 20, "disagree": 1}, "mean_difference": -78.8, "mean_absolute_difference_as_percent_of_the_mean_size": 15.1, "mean_absolute_difference_in_changes_between_members_as_percent_of_their_mean_size": 17.2}, "PBEsol against r²SCAN+rVV10": {"on_each_member's_sign": {"agree": 7, "disagree": 0}, "on_each_pair's_order": {"agree": 20, "disagree": 1}, "mean_difference": -127.0, "mean_absolute_difference_as_percent_of_the_mean_size": 24.4, "mean_absolute_difference_in_changes_between_members_as_percent_of_their_mean_size": 28.1}, "LDA against r²SCAN+rVV10": {"on_each_member's_sign": {"agree": 7, "disagree": 0}, "on_each_pair's_order": {"agree": 21, "disagree": 0}, "mean_difference": -41.6, "mean_absolute_difference_as_percent_of_the_mean_size": 8.0, "mean_absolute_difference_in_changes_between_members_as_percent_of_their_mean_size": 8.8}, "one-shot HSE06 against r²SCAN+rVV10": {"on_each_member's_sign": {"agree": 7, "disagree": 0}, "on_each_pair's_order": {"agree": 20, "disagree": 1}, "mean_difference": -125.0, "mean_absolute_difference_as_percent_of_the_mean_size": 23.9, "mean_absolute_difference_in_changes_between_members_as_percent_of_their_mean_size": 30.2}, "HSE06 against r²SCAN+rVV10": {"on_each_member's_sign": {"agree": 5, "disagree": 0}, "on_each_pair's_order": {"agree": 9, "disagree": 1}, "mean_difference": -148.0, "mean_absolute_difference_as_percent_of_the_mean_size": 23.7, "mean_absolute_difference_in_changes_between_members_as_percent_of_their_mean_size": 33.2}}}, {"quantity": "the film's gap, in eV", "methods_and_checks": ["Single points, in VASP unless another code is named, on r²SCAN+rVV10 structures that the learned potential PET-MAD searched, at 0 K with static nuclei. One-shot HSE06 is HSE06's energy and levels on r²SCAN+rVV10's orbitals, without self-consistency. The crystals' ionisation energies in HSE06, one-shot or self-consistent, against 9 from photoemission on oxides and GaN: 7% off on average (our mark is 10%), and 3 are too large in size; the changes between them are 71% off (mark 50%), and 24 of 27 go the right way. This missed our marks. A search with twice the effort, from another seed, found a lower form, by over 0.02 J/m², in 0 of 40 bare films that keep their phase. The largest gain was 0.00 J/m², or 0% of their mean surface energy. The records give the forms so found, but a film with no such start may have missed as much. One-shot gaps are wider than self-consistent ones by 10% in TiO2, 32% in CeO2, and within 5% of them in our other compounds that had both."], "members": [{"member": "2 layers", "note": "It has left its phase, as it was cut.", "r²SCAN+rVV10": 3.73, "one-shot HSE06": 5.28, "HSE06": 4.94}, {"member": "3 layers", "r²SCAN+rVV10": 2.53, "one-shot HSE06": 4.12, "HSE06": 3.7}, {"member": "4 layers", "r²SCAN+rVV10": 2.95, "one-shot HSE06": 4.54, "HSE06": 4.14}, {"member": "5 layers", "r²SCAN+rVV10": 2.85, "one-shot HSE06": 4.45, "HSE06": 4.03}, {"member": "6 layers", "r²SCAN+rVV10": 2.92, "one-shot HSE06": 4.52, "HSE06": 4.1}, {"member": "7 layers", "r²SCAN+rVV10": 2.91, "one-shot HSE06": 4.5}, {"member": "10 layers", "r²SCAN+rVV10": 2.92, "one-shot HSE06": 4.5}], "agreement": {"margin": 0.05, "all methods": {"on_each_member's_sign": {"agree": 7, "disagree": 0}, "on_each_pair's_order": {"agree": 13, "disagree": 0, "too_close_to_tell": 8}}, "one-shot HSE06 against r²SCAN+rVV10": {"on_each_member's_sign": {"agree": 7, "disagree": 0}, "on_each_pair's_order": {"agree": 13, "disagree": 0, "too_close_to_tell": 8}, "mean_difference": 1.59, "mean_absolute_difference_as_percent_of_the_mean_size": 53.3, "mean_absolute_difference_in_changes_between_members_as_percent_of_their_mean_size": 5.0}, "HSE06 against r²SCAN+rVV10": {"on_each_member's_sign": {"agree": 5, "disagree": 0}, "on_each_pair's_order": {"agree": 9, "disagree": 0, "too_close_to_tell": 1}, "mean_difference": 1.19, "mean_absolute_difference_as_percent_of_the_mean_size": 39.6, "mean_absolute_difference_in_changes_between_members_as_percent_of_their_mean_size": 3.6}}}, {"quantity": "the crystal's ionisation energy through the film's faces, as their mean, in eV", "methods_and_checks": ["Single points, in VASP unless another code is named, on r²SCAN+rVV10 structures that the learned potential PET-MAD searched, at 0 K with static nuclei. One-shot HSE06 is HSE06's energy and levels on r²SCAN+rVV10's orbitals, without self-consistency. The crystals' ionisation energies in HSE06, one-shot or self-consistent, against 9 from photoemission on oxides and GaN: 7% off on average (our mark is 10%), and 3 are too large in size; the changes between them are 71% off (mark 50%), and 24 of 27 go the right way. This missed our marks. A search with twice the effort, from another seed, found a lower form, by over 0.02 J/m², in 0 of 40 bare films that keep their phase. The largest gain was 0.00 J/m², or 0% of their mean surface energy. The records give the forms so found, but a film with no such start may have missed as much. One-shot gaps are wider than self-consistent ones by 10% in TiO2, 32% in CeO2, and within 5% of them in our other compounds that had both."], "members": [{"member": "2 layers", "note": "It has left its phase, as it was cut."}, {"member": "3 layers", "r²SCAN+rVV10": 7.5, "one-shot HSE06": 8.16, "HSE06": 8.21}, {"member": "4 layers", "r²SCAN+rVV10": 7.47, "one-shot HSE06": 8.13, "HSE06": 8.17}, {"member": "5 layers", "r²SCAN+rVV10": 7.33, "one-shot HSE06": 7.99, "HSE06": 8.03}, {"member": "6 layers", "r²SCAN+rVV10": 7.44, "one-shot HSE06": 8.1, "HSE06": 8.14}, {"member": "7 layers", "r²SCAN+rVV10": 7.42, "one-shot HSE06": 8.08}, {"member": "10 layers", "r²SCAN+rVV10": 7.45, "one-shot HSE06": 8.12}], "agreement": {"margin": 0.05, "all methods": {"on_each_member's_sign": {"agree": 6, "disagree": 0}, "on_each_pair's_order": {"agree": 7, "disagree": 0, "too_close_to_tell": 8}}, "one-shot HSE06 against r²SCAN+rVV10": {"on_each_member's_sign": {"agree": 6, "disagree": 0}, "on_each_pair's_order": {"agree": 7, "disagree": 0, "too_close_to_tell": 8}, "mean_difference": 0.662, "mean_absolute_difference_as_percent_of_the_mean_size": 8.9, "mean_absolute_difference_in_changes_between_members_as_percent_of_their_mean_size": 5.0}, "HSE06 against r²SCAN+rVV10": {"on_each_member's_sign": {"agree": 4, "disagree": 0}, "on_each_pair's_order": {"agree": 4, "disagree": 0, "too_close_to_tell": 2}, "mean_difference": 0.703, "mean_absolute_difference_as_percent_of_the_mean_size": 9.4, "mean_absolute_difference_in_changes_between_members_as_percent_of_their_mean_size": 5.6}}}, {"quantity": "the mean surface stress, in N/m", "methods_and_checks": ["Single points, in VASP unless another code is named, on r²SCAN+rVV10 structures that the learned potential PET-MAD searched, at 0 K with static nuclei. One-shot HSE06 is HSE06's energy and levels on r²SCAN+rVV10's orbitals, without self-consistency. It hasn't been checked against measurements. A search with twice the effort, from another seed, found a lower form, by over 0.02 J/m², in 0 of 40 bare films that keep their phase. The largest gain was 0.00 J/m², or 0% of their mean surface energy. The records give the forms so found, but a film with no such start may have missed as much."], "members": [{"member": "2 layers", "note": "It has left its phase, as it was cut."}, {"member": "3 layers", "r²SCAN+rVV10": 0.94}, {"member": "4 layers", "r²SCAN+rVV10": 0.29}, {"member": "5 layers", "r²SCAN+rVV10": 0.62}, {"member": "6 layers", "r²SCAN+rVV10": 0.46}, {"member": "7 layers", "r²SCAN+rVV10": 0.43}, {"member": "10 layers", "r²SCAN+rVV10": 0.44}]}]}